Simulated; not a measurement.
{"material": "amorphous SiO₂/largely crystalline HfO₂ with an oxide layer of 75% Ga and 25% C", "family": "dipole layers between amorphous silica and largely crystalline hafnia", "design": {"dopant": "C", "codopant": "Ga", "share": 75}, "added_cations_1e14_per_cm2": {"C": 1.81, "Ga": 5.44}, "method": "Learned potentials made this structure. NEP89 quenched the two films, and PET-MAD relaxed them, and then, with every mass set to 25 u, melted the middle of the stack at 5000 K, held it at 3200 K for 4.5 ps, cooled it to 1400 K in 9 ps and then to 100 K, and relaxed it. r²SCAN at 500 eV (PAW, Γ point, dipole correction) then relaxed it for up to 12 steps, towards 0.12 eV/Å. Atoms tagged 0 stayed where the potentials put them, and those tagged 2 moved as one body. The undoped stacks' and crystalline oxides' values were calculated beforehand in the DFT code, with the same PAW files. A threshold shift is the vacuum step of a blank, which is the same stack with a layer of HfO₂, less this stack's. In trials with C alone, no chain of bonds joined the silica to the hafnia in 12 of 16 cells. The shift of such a cell is that of two separate faces with the oxide between them, and not of a bonded gate stack. About half of the carbon was free CO₂.", "check_against_measurements": "This method missed its check: for six elements, differences between mean shifts were 0.32 V off, where 0.25 was allowed and predicting no change gives 0.44. That supports a large change's direction, and not its size. The other quantities are unchecked. No measured shift was compared for C. No measured shift was compared for Ga.", "limits": "There is no silicon channel, gate metal or fixed charge, and the layer was put at the interface by hand. The potentials have no explicit long-range electrostatics. PET-MAD's energies favour large dipoles more than r²SCAN's do, so it probably exaggerates differences between layers. The slab's free faces can set its gap. The melt's height is fixed by an assumed volume for each oxide, which the added thickness mostly repeats.", "note": "This is one small glass. Its step scatters from glass to glass by 0.6 to 1.2 V, depending on the layer, so only the mean of many is a prediction. A state's shares are as the DFT code divides it among the atoms, and another division would give other shares.", "zero_of_the_shifts": "The blank only adds HfO₂ to HfO₂, which should shift nothing, yet its vacuum step lies 0.26 ± 0.05 V from that of the stack with no layer, for an unknown cause. So the zero of these shifts is unsure by about that much, and those from the blank were mostly more negative than the measured ones.", "threshold_shift_of_all_cells_V": {"mean": 0.051, "standard_error": 0.082, "cells": 126, "mean_from_the_stack_with_no_layer": 0.314}, "r2SCAN": {"vacuum_step_hafnia_less_silica_eV": -0.912, "slab_gap_eV": 4.065, "highest_filled_state_shares": {"O": 0.94, "Si": 0.05, "Hf": 0.0, "C": 0.0, "Ga": 0.01}, "lowest_empty_state_shares": {"O": 0.57, "Si": 0.02, "Hf": 0.16, "C": 0.02, "Ga": 0.23}, "threshold_shift_V": -0.677, "largest_force_left_eV_per_angstrom": 0.662, "dopants": {"C": {"effective_coordination_number": 1.99, "oxygen_bond_angstrom": 1.163, "share_of_its_oxygens_on_Si": 0.0, "share_of_its_oxygens_on_Hf": 0.5}, "Ga": {"effective_coordination_number": 4.13, "oxygen_bond_angstrom": 1.886, "share_of_its_oxygens_on_Si": 0.25, "share_of_its_oxygens_on_Hf": 0.6}}, "Si_O_Si_bridges": 46, "oxygens_on_one_Si": 4, "O_O_bonds": 0}, "structure_from_the_learned_potentials": {"cell_angstrom": [10.5, 10.5, 29.0], "elements": "O Si O O Si O O O O O O O Si Si O O Si Si O O Si O O O O O O Si Si O Si Si O Si Si Si O Si O O O Si Si O O O O O Si Si O O Si Si O O O O O O Si O O O O Si O O O O Si O O O O Hf O O Hf O O O O O O O Hf O O O O O O Hf O O O O Hf O O O Hf Hf O O Hf Hf O O O O O O O O Hf O Hf O Hf Hf O Hf O Hf O Hf O Hf Hf O Hf O O Hf O Hf Hf O O Hf O Hf C O O Ga O Ga O Ga C O Ga Ga O O O O O O Ga O O", "tags": "111010100010011100000100100111111011000101011111000100100001010010110010122222112211112221212122112212111122211111121222122221212111212122211211111111111111111111111", "positions_angstrom": [[4.486, 3.91, 10.423], [1.707, 7.955, 11.827], [10.449, 1.64, 10.615], [10.174, 3.996, 5.232], [5.407, 1.1, 12.014], [6.128, 1.006, 5.71], [5.832, 1.22, 10.419], [4.032, 7.667, 8.334], [0.287, 7.834, 7.548], [8.171, 8.088, 7.898], [5.02, 10.086, 12.549], [9.475, 1.37, 5.624], [5.433, 10.312, 6.605], [3.158, 4.073, 9.505], [9.777, 8.664, 9.887], [8.81, 10.491, 11.617], [9.619, 8.668, 8.298], [2.504, 10.096, 6.866], [2.319, 4.42, 5.611], [2.261, 8.677, 6.064], [0.765, 8.012, 6.004], [7.001, 6.912, 10.011], [1.303, 0.606, 6.493], [10.314, 9.224, 5.393], [8.362, 8.005, 12.006], [5.412, 8.695, 6.287], [7.575, 3.194, 5.534], [1.95, 5.077, 11.821], [4.613, 8.657, 11.915], [2.094, 2.833, 9.67], [7.216, 6.893, 11.645], [8.836, 1.456, 10.899], [10.22, 4.126, 9.787], [4.936, 7.294, 7.03], [4.459, 3.696, 12.071], [0.69, 3.041, 10.476], [6.409, 2.52, 7.837], [6.594, 1.3, 8.898], [6.242, 6.45, 7.477], [2.368, 5.298, 10.253], [8.523, 5.543, 8.456], [9.454, 9.026, 11.439], [10.264, 0.127, 6.277], [8.122, 1.316, 9.426], [0.977, 3.771, 11.915], [3.128, 8.325, 12.558], [7.74, 5.539, 12.275], [5.734, 7.516, 12.17], [9.132, 2.937, 5.941], [0.816, 5.0, 5.865], [6.099, 10.469, 8.087], [2.024, 8.0, 10.231], [6.217, 2.586, 6.211], [9.75, 4.507, 8.33], [1.31, 6.455, 12.34], [9.269, 3.171, 7.545], [0.504, 5.069, 7.463], [4.152, 6.164, 6.153], [0.719, 6.55, 5.3], [4.374, 9.059, 10.365], [3.755, 4.588, 6.384], [3.252, 4.641, 12.687], [2.544, 9.824, 8.458], [3.454, 4.271, 7.947], [0.431, 8.897, 12.184], [7.463, 6.754, 8.47], [4.112, 2.086, 12.192], [8.276, 2.662, 11.759], [3.888, 0.28, 6.464], [4.923, 3.544, 5.885], [3.214, 8.631, 9.331], [9.679, 10.195, 7.74], [9.22, 0.746, 16.322], [2.747, 2.478, 21.748], [0.021, 2.47, 21.942], [4.151, 7.72, 22.238], [2.779, 0.721, 23.699], [8.03, 0.722, 23.699], [7.948, 6.087, 19.63], [6.695, 7.799, 19.862], [0.015, 5.966, 21.947], [8.025, 4.221, 23.713], [1.439, 7.594, 19.485], [1.706, 0.814, 16.442], [5.735, 4.037, 12.901], [1.986, 2.336, 14.079], [9.398, 4.217, 22.238], [2.775, 4.218, 23.708], [0.34, 0.715, 23.757], [6.212, 5.759, 18.508], [2.738, 5.964, 21.75], [6.766, 0.776, 19.862], [7.988, 5.964, 21.752], [4.857, 4.205, 18.233], [7.997, 2.48, 21.752], [0.021, 9.465, 21.939], [3.91, 2.288, 17.884], [3.953, 7.747, 20.077], [1.488, 2.469, 23.33], [8.027, 7.718, 23.703], [1.47, 3.817, 16.481], [5.586, 7.724, 23.768], [2.729, 9.382, 16.065], [7.851, 9.524, 19.66], [8.181, 3.523, 14.741], [9.124, 3.108, 17.733], [4.151, 4.221, 22.237], [6.739, 2.472, 23.335], [5.267, 9.469, 21.946], [6.685, 1.297, 16.547], [8.75, 4.263, 20.141], [6.313, 2.904, 18.73], [6.205, 9.53, 18.092], [3.982, 4.441, 19.99], [4.043, 0.504, 15.46], [0.336, 7.718, 23.762], [2.632, 5.753, 16.231], [5.591, 0.721, 23.76], [9.403, 7.716, 22.235], [5.584, 4.221, 23.766], [5.212, 7.679, 18.522], [4.156, 0.723, 22.234], [2.775, 7.718, 23.705], [6.735, 5.97, 23.338], [5.272, 2.473, 21.945], [8.151, 2.418, 19.598], [5.264, 5.972, 21.951], [2.552, 9.428, 19.653], [2.745, 9.468, 21.749], [2.405, 5.799, 19.722], [10.432, 7.745, 18.144], [8.814, 9.148, 17.835], [1.487, 9.465, 23.33], [9.222, 7.775, 20.038], [7.997, 9.468, 21.75], [5.354, 0.931, 18.497], [0.333, 4.216, 23.764], [9.408, 0.717, 22.232], [6.737, 9.47, 23.332], [3.998, 0.376, 19.909], [4.061, 4.226, 16.223], [1.483, 5.965, 23.334], [3.608, 6.1, 17.975], [2.909, 2.41, 16.189], [6.681, 7.066, 15.625], [9.213, 6.052, 18.079], [0.883, 10.094, 18.869], [0.179, 0.109, 17.231], [6.369, 1.422, 13.314], [8.284, 2.432, 16.127], [9.186, 0.724, 20.042], [7.546, 3.818, 13.002], [0.911, 1.927, 13.848], [1.035, 4.561, 19.268], [7.723, 10.068, 16.557], [5.816, 0.463, 14.772], [6.792, 9.466, 15.164], [7.631, 6.792, 15.053], [10.375, 1.488, 13.656], [5.707, 7.216, 16.27], [0.782, 8.898, 16.572], [0.929, 6.226, 17.102], [10.495, 4.501, 17.742], [3.567, 9.082, 17.82], [2.98, 7.522, 15.431]]}, "structure_after_r2SCAN": {"cell_angstrom": [10.5, 10.5, 29.0], "elements": "O Si O O Si O O O O O O O Si Si O O Si Si O O Si O O O O O O Si Si O Si Si O Si Si Si O Si O O O Si Si O O O O O Si Si O O Si Si O O O O O O Si O O O O Si O O O O Si O O O O Hf O O Hf O O O O O O O Hf O O O O O O Hf O O O O Hf O O O Hf Hf O O Hf Hf O O O O O O O O Hf O Hf O Hf Hf O Hf O Hf O Hf O Hf Hf O Hf O O Hf O Hf Hf O O Hf O Hf C O O Ga O Ga O Ga C O Ga Ga O O O O O O Ga O O", "tags": "111010100010011100000100100111111011000101011111000100100001010010110010122222112211112221212122112212111122211111121222122221212111212122211211111111111111111111111", "positions_angstrom": [[4.547, 3.989, 10.457], [1.73, 8.04, 11.856], [10.525, 1.681, 10.526], [10.174, 3.996, 5.232], [5.539, 1.172, 11.911], [6.128, 1.006, 5.71], [5.78, 1.318, 10.318], [4.032, 7.667, 8.334], [0.287, 7.834, 7.548], [8.171, 8.088, 7.898], [5.22, 10.128, 12.418], [9.475, 1.37, 5.624], [5.433, 10.312, 6.605], [3.223, 4.122, 9.522], [9.808, 8.67, 9.882], [8.877, 10.566, 11.568], [9.619, 8.668, 8.298], [2.504, 10.096, 6.866], [2.319, 4.42, 5.611], [2.261, 8.677, 6.064], [0.765, 8.012, 6.004], [6.949, 6.936, 9.98], [1.303, 0.606, 6.493], [10.314, 9.224, 5.393], [8.289, 8.109, 11.93], [5.412, 8.695, 6.287], [7.575, 3.194, 5.534], [2.02, 5.128, 11.849], [4.642, 8.729, 11.863], [2.178, 2.884, 9.726], [7.193, 6.95, 11.598], [8.906, 1.494, 10.784], [10.29, 4.186, 9.776], [4.936, 7.294, 7.03], [4.571, 3.764, 12.093], [0.744, 3.102, 10.469], [6.409, 2.52, 7.837], [6.594, 1.3, 8.898], [6.242, 6.45, 7.477], [2.469, 5.358, 10.3], [8.523, 5.543, 8.456], [9.446, 9.072, 11.41], [10.264, 0.127, 6.277], [8.132, 1.236, 9.369], [1.016, 3.855, 11.908], [3.122, 8.607, 12.593], [7.783, 5.627, 12.224], [5.679, 7.52, 12.121], [9.132, 2.937, 5.941], [0.816, 5.0, 5.865], [6.099, 10.469, 8.087], [2.064, 8.017, 10.274], [6.217, 2.586, 6.211], [9.75, 4.507, 8.33], [1.463, 6.526, 12.406], [9.269, 3.171, 7.545], [0.504, 5.069, 7.463], [4.152, 6.164, 6.153], [0.719, 6.55, 5.3], [4.367, 9.116, 10.331], [3.755, 4.588, 6.384], [3.304, 4.652, 12.786], [2.544, 9.824, 8.458], [3.454, 4.271, 7.947], [0.404, 8.907, 12.186], [7.463, 6.754, 8.47], [4.28, 2.155, 12.242], [8.347, 2.804, 11.473], [3.888, 0.28, 6.464], [4.923, 3.544, 5.885], [3.215, 8.636, 9.316], [9.679, 10.195, 7.74], [9.676, 0.364, 15.714], [3.203, 2.06, 20.972], [0.477, 2.052, 21.166], [4.607, 7.302, 21.462], [3.235, 0.303, 22.923], [8.487, 0.304, 22.923], [8.412, 5.647, 18.858], [7.153, 7.376, 19.087], [0.471, 5.548, 21.171], [8.481, 3.803, 22.937], [1.906, 7.237, 18.608], [2.142, 0.372, 15.602], [5.859, 4.126, 12.877], [2.135, 1.846, 13.416], [9.854, 3.799, 21.462], [3.231, 3.8, 22.932], [0.796, 0.297, 22.981], [6.675, 5.337, 17.752], [3.194, 5.546, 20.974], [7.237, 0.338, 19.094], [8.444, 5.546, 20.976], [5.318, 3.79, 17.475], [8.454, 2.062, 20.976], [0.477, 9.047, 21.163], [4.341, 1.886, 17.21], [4.416, 7.294, 19.304], [1.944, 2.051, 22.554], [8.484, 7.3, 22.927], [1.925, 3.336, 15.762], [6.042, 7.306, 22.992], [3.198, 8.969, 15.321], [8.316, 9.087, 18.9], [8.445, 3.418, 14.448], [9.654, 2.671, 17.077], [4.607, 3.803, 21.461], [7.196, 2.054, 22.559], [5.723, 9.051, 21.17], [7.185, 0.906, 15.941], [9.212, 3.843, 19.393], [6.777, 2.5, 18.009], [6.7, 9.104, 17.308], [4.45, 4.045, 19.228], [4.568, 0.127, 15.002], [0.792, 7.3, 22.986], [3.126, 5.295, 15.365], [6.047, 0.303, 22.984], [9.859, 7.298, 21.459], [6.04, 3.803, 22.99], [5.674, 7.251, 17.746], [4.613, 0.305, 21.458], [3.232, 7.299, 22.929], [7.191, 5.552, 22.562], [5.728, 2.055, 21.169], [8.618, 1.989, 18.852], [5.72, 5.554, 21.175], [3.029, 9.054, 18.88], [3.201, 9.05, 20.973], [2.923, 5.452, 18.938], [10.881, 7.222, 17.31], [9.316, 8.67, 17.094], [1.943, 9.047, 22.554], [9.689, 7.316, 19.257], [8.453, 9.05, 20.974], [5.81, 0.518, 17.752], [0.789, 3.798, 22.988], [9.864, 0.299, 21.456], [7.194, 9.051, 22.556], [4.502, -0.042, 19.187], [4.524, 3.751, 15.474], [1.94, 5.547, 22.558], [4.082, 5.667, 17.165], [3.396, 1.961, 15.492], [7.504, 6.721, 15.077], [9.666, 5.563, 17.294], [1.508, 9.971, 18.154], [0.685, -0.269, 16.542], [6.662, 1.446, 13.038], [8.72, 2.066, 15.553], [9.647, 0.282, 19.277], [7.682, 3.845, 12.832], [0.976, 1.658, 13.419], [1.519, 4.27, 18.466], [8.243, 9.639, 15.875], [6.307, 0.15, 14.3], [7.332, 9.16, 14.419], [8.605, 6.646, 14.743], [10.348, 1.443, 13.374], [6.393, 6.747, 15.472], [1.272, 8.494, 15.896], [1.368, 5.783, 16.167], [11.009, 4.068, 16.939], [4.064, 8.678, 17.082], [3.566, 7.108, 14.78]]}, "run_times": ["melt and quench of 2 cells with the learned potential PET-MAD, 64 runs (165 atoms): 2,053 to 5,381 s each on 4 vCPUs (AMD EPYC, Intel Xeon).", "r²SCAN relaxation, 126 runs (165 atoms): 139 to 1,157 s each on 16 vCPUs (AMD EPYC, Intel Xeon).", "HSE06 single point, 4 runs (165 atoms): 400 to 751 s each on 16 vCPUs (AMD EPYC, Intel Xeon)."]}